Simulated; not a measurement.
{"formula": "Ba3AgSb2O9", "space_group": "P-3m1", "property": "band gap", "method": {"name": "HSE06, without phonons or spin–orbit coupling", "program": "dft", "known_error": "In our tests HSE06 left no gap in two magnets that are measured to have one of about 1 eV or more."}, "notes": ["The calculation keeps the crystal's symmetry, so it could miss a gap that needs orbitals or charges to order, or atoms to pair.", "The remaining notes are on the crystal's structure and ground state.", "Without a U, r²SCAN can turn an insulating oxide or halide with moments into a metal.", "r²SCAN can give a metal moments that are too large, or that the real one lacks, and can choose the wrong order."], "caution": "The crystal's structure or ground state is in some doubt; see the notes after the results.", "structure": {"cell": {"a": 5.859, "c": 7.264}, "sites": [["Ag", "1a", 0, 0, 0], ["Ba", "1b", 0, 0, 0.5], ["Ba", "2d", "1/3", "2/3", 0.1516], ["Sb", "2d", "1/3", "2/3", 0.6636], ["O", "3f", 0.5, 0, 0.5], ["O", "6i", 0.175, 0.825, 0.8147]], "relaxed_in": "r²SCAN", "starting_structure": "a calculated one from the Alexandria database"}, "values": {"band_gap_eV": 0.0, "sizes_of_the_largest_moments_within_atomic_spheres_μB": {"Ag": 0.48}}, "ground_state": {"method": "r²SCAN", "program": "dft", "energy_above_hull_meV_per_atom": 24, "band_gap_eV": 0.0, "band_gap_with_spin_orbit_eV": 0.0, "magnetic_order": "antiferromagnetic", "kind_of_order_is_decided_in_this_method": false}, "notes_on_the_results": {"notes": ["The remaining notes are on the crystal's structure and ground state.", "The magnetic order is undecided, since the lowest states are too close to rank with confidence.", "The Ag ions lie on a symmetry axis and, by a rough count from the net moment, may have their d level partly filled, and no run started from a Jahn–Teller distortion that alternates from ion to ion. So r²SCAN could have missed a gap that needs such a distortion, or an order of the orbitals or charges."]}, "run_times": {"this_property": ["HSE06 single point with band energies, 2 runs (30 atoms, 50 k-points, bands at 3 k-points, spin-polarised): 6.4 to 7.7 min each on 32 vCPUs (AMD EPYC).", "PBEsol+U single point, 6 runs (30 atoms, 9 k-points, spin-polarised): 11 to 16 s each on 4 vCPUs (AMD EPYC), summing to 82 s.", "PBEsol+U search for the lowest filling of the orbitals (30 atoms, 9 k-points, spin-polarised, light settings): 7 s on 4 vCPUs (AMD EPYC).", "Together these used 7.6 vCPU-hours."]}}